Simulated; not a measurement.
{"formula": "Rb2MnP4O12", "space_group": "P2_1/c", "property": "relaxed structure and formation energy", "method": {"name": "r²SCAN+U (U = 1.7 eV on Mn)", "program": "dft", "known_error": "On oxides and halides with a U in our tests, it missed measured formation enthalpies by 0.03 eV per atom and volumes by 1% on average. Its competing phases and elements may have used any of our builds. Put on one zero, their energies agreed within 0.13 meV per atom in nine of ten, but about one magnetic run in fifty ended in another state."}, "notes": ["A learned potential took the relaxation's first steps, and DFT finished it. No distortion of lower symmetry was looked for, except any that an order of spins or orbitals brings, so the crystal may be unstable against one.", "The hull is built from a list of measured and predicted phases of these elements, in the same method. Most of those were relaxed by a learned potential and then loosely by DFT, which in a few left the potential's cell as it was.", "The energies of the metals with a U, and of O₂, F₂ and Cl₂, each have a shift that is fitted to measured formation enthalpies.", "A label such as Rb1 counts that element's sites, in the structure's order.", "The formation energy is relative to bcc Rb, Mn's fitted energy, black P (measured enthalpies usually start from red P or else from white P, which lies higher) and O₂'s fitted energy.", "Our list of phases has no other structure of this formula, so none was compared.", "In our tests on oxides of divalent Mn or Ni, the gap in r²SCAN with a U was mostly too narrow, by up to 1.8 eV.", "r²SCAN+U can choose the wrong magnetic order, or give one to a crystal that really has none."], "caution": "Some of these results are doubtful; see the notes after them.", "structure": {"cell": {"a": 7.83, "b": 13.077, "c": 12.321, "beta": 116.11}, "sites": [["Rb", "4e", 0.0614, 0.118, 0.1364], ["Rb", "4e", 0.4335, 0.1366, 0.8393], ["Mn", "4e", 0.244, 0.1498, 0.483], ["P", "4e", 0.0799, 0.5899, 0.9125], ["P", "4e", 0.117, 0.6858, 0.7039], ["P", "4e", 0.4271, 0.6679, 0.3393], ["P", "4e", 0.4462, 0.5676, 0.1283], ["O", "4e", 0.0572, 0.2487, 0.3389], ["O", "4e", 0.0708, 0.0207, 0.382], ["O", "4e", 0.0964, 0.1436, 0.6002], ["O", "4e", 0.1231, 0.5993, 0.6283], ["O", "4e", 0.1709, 0.6523, 0.84], ["O", "4e", 0.2381, 0.6117, 0.0466], ["O", "4e", 0.3027, 0.7455, 0.2326], ["O", "4e", 0.3245, 0.6257, 0.4051], ["O", "4e", 0.382, 0.2163, 0.091], ["O", "4e", 0.4098, 0.1402, 0.3764], ["O", "4e", 0.4551, 0.0435, 0.606], ["O", "4e", 0.4528, 0.5755, 0.2603]], "relaxed_in": "r²SCAN+U (U = 1.7 eV on Mn)", "before_relaxation": {"source": "a calculated one from the Materials Project", "space_group": "P2_1/c", "cell": {"a": 7.966, "b": 13.226, "c": 12.53, "beta": 116.39}, "sites": [["Rb", "4e", 0.0586, 0.1172, 0.1362], ["Rb", "4e", 0.4344, 0.1348, 0.8414], ["Mn", "4e", 0.2434, 0.1494, 0.484], ["P", "4e", 0.0801, 0.5907, 0.9124], ["P", "4e", 0.1148, 0.6853, 0.7023], ["P", "4e", 0.4258, 0.6684, 0.3377], ["P", "4e", 0.446, 0.5689, 0.1269], ["O", "4e", 0.0578, 0.2489, 0.3408], ["O", "4e", 0.0704, 0.0202, 0.3849], ["O", "4e", 0.0935, 0.1452, 0.5996], ["O", "4e", 0.1215, 0.5998, 0.6266], ["O", "4e", 0.1666, 0.6503, 0.8366], ["O", "4e", 0.2414, 0.6153, 0.044], ["O", "4e", 0.3007, 0.7467, 0.2329], ["O", "4e", 0.3258, 0.6237, 0.4027], ["O", "4e", 0.3848, 0.2169, 0.0921], ["O", "4e", 0.4073, 0.1391, 0.3764], ["O", "4e", 0.4509, 0.0423, 0.6056], ["O", "4e", 0.4513, 0.5777, 0.2576]]}}, "values": {"formation_energy_eV_per_atom": -2.498, "energy_above_hull_meV_per_atom": 0, "band_gap_eV": 4.56, "gap_is_direct": true, "least_direct_gap_eV": 4.56, "density_g_per_cm3": 3.18, "volume_Å3_per_atom": 14.91, "magnetic_order": "antiferromagnetic", "kind_of_order_is_decided_in_this_method": false, "net_moment_μB_per_formula_unit": 0.0, "dimensions_of_bonding": 3, "is_polar": false, "nearest_neighbours_Å": {"P–O": 1.48, "Mn–O": 2.16, "Rb–O": 2.84}, "neighbours": {"Rb1": "8 O at 2.84 to 3.25 Å [1 more O at 3.48 Å]", "Rb2": "11 O at 2.88 to 3.71 Å [1 more O at 4.03 Å]", "Mn": "6 O at 2.16 to 2.22 Å [MnO₆ octahedron, angles 84 to 101°]", "P1, P2, P3 and P4": "4 O at 1.48 to 1.62 Å", "O1, O3 and O10": "1 P at 1.49 to 1.50 Å, 1 Mn at 2.16 to 2.22 Å (P–O–Mn 132 to 144°) and 2 Rb at 2.97 to 3.30 Å", "O2 and O11": "1 P at 1.49 Å, 1 Mn at 2.18 Å (P–O–Mn 131 to 132°) and 1 Rb at 3.19 to 3.25 Å", "O4 and O8": "1 P at 1.48 Å and 3 Rb (2 at 2.84 to 2.94 and 1 at 3.35 to 3.71 Å)", "O5 and O6": "2 P at 1.59 to 1.60 Å (134 to 139° apart)", "O7 and O12": "2 P at 1.61 to 1.62 Å (134° apart) and 1 Rb at 2.97 to 3.01 Å", "O9": "1 P at 1.50 Å, 1 Mn at 2.18 Å (P–O–Mn 142°) and 3 Rb (1 at 3.08, 1 at 3.46 and 1 at 3.48 Å)"}, "shortest_distances_of_other_pairs_Å": {"Rb–P": 3.64, "Rb–Mn": 3.88}, "lowest_mixture_of_other_formulas": [{"formula": "RbMnP3O9", "space_group": "R3", "share_of_atoms": 0.737, "formation_energy_eV_per_atom": -2.48, "structure_is_from": "OQMD"}, {"formula": "RbPO3", "space_group": "P2_1/c", "share_of_atoms": 0.263, "formation_energy_eV_per_atom": -2.535, "structure_is_from": "the Materials Project"}], "energy_above_that_mixture_meV_per_atom": -4}, "notes_on_the_results": {"notes": ["Through its 6 O, Mn shares corners with 6 P. Through their 4 O, P1 and P4 each share corners with 2 Mn and 2 P (P–O–P 134 to 139°). Through their 4 O, P2 and P3 each share corners with 1 Mn and 2 P (P–O–P 134 to 139°). That count leaves out Rb.", "The relaxed crystal is itself among the listed phases, one from the Materials Project, and the Materials Project or the COD lists a sample in its space group.", "The magnetic order is undecided, since the lowest states are too close to rank with confidence.", "The gap depends on the order: in r²SCAN+U and on the same k-points, another state, with a net moment of 2.5 μB per formula unit, has a gap that is 0.08 eV narrower.", "Occupations of the d shells' natural orbitals, out of 1 for each spin, with U = 1.7 eV on Mn: Mn, majority 1.00 × 3, 0.99 × 2 and minority 0.07 × 2, 0.02 × 3.", "The band gap is direct, at Γ. The valence bands are as high at a point near k = (0.23, 0.5, −0.4), to within 0.01 eV. Here k is in the reciprocal axes of the conventional cell."]}, "run_times": {"relaxation_and_ground_state": ["The learned potential PET-OMat, first guess at the structure, which DFT may not use (76 atoms): 18 s on 4 vCPUs (AMD EPYC).", "r²SCAN+U single point, 20 runs (spin-polarised): from 19 s (76 atoms, 12 k-points, light settings) to 2.2 min (76 atoms, 45 k-points) on 16 vCPUs (AMD EPYC), summing to 14 min.", "r²SCAN+U relaxation (76 atoms, 12 k-points, spin-polarised, 8 steps): 70 s on 16 vCPUs (AMD EPYC).", "r²SCAN+U single point with band energies, 2 runs (76 atoms, 45 k-points, spin-polarised): 2.3 min (bands at 15 k-points) and 3.3 min (bands at 37 k-points) on 16 vCPUs (AMD EPYC).", "Together these used 5.6 vCPU-hours."]}}